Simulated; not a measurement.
{"material": "amorphous Pr₀.₆Al₀.₄O₁.₅ on GaN", "family": "amorphous insulators on GaN and silicon carbide", "design": {"channel": "GaN", "host": "Pr", "guest": "Al", "share": 0.4, "nitrogen": 0}, "what": "one periodic stack of amorphous Pr₀.₆Al₀.₄O₁.₅ and GaN(0001), with two interfaces", "formula": "Al17Ga120Pr25H18N120O72", "method": "Quenched from the melt with the learned potential PET-MAD, and partly relaxed in r²SCAN (our DFT code) with the channel's inner planes held. The barriers use this stack's line-up, HSE06 edges for the channel, and dielectric-dependent PBE0 edges for the vibrating glass. The channel is two mirrored halves, whose backs are capped with hydrogen and face each other across a gap.", "check_against_measurements": {"summary": "Barriers for holes were compared with 18 photoemission values from three groups, mostly of simple oxides on GaN. A change of insulator within one group's values was 0.63 eV off, against 1.03 eV for predicting no change, but among the metal oxides alone it was hardly better than predicting no change. Barriers for electrons failed the same check (1.6 eV off, no better than no change), and oxynitrides, the interface's own dipole and the other properties are unchecked.", "properties": {"barrier for holes": {"bar": "missed, with an error in a change of 0.63 eV, where 0.5 was allowed and predicting no change gives 1.03", "least_change_taken_as_resolved": "0.65 eV"}}, "failed": {"barrier for electrons": "an error in a change of 1.63 eV, against a bar of 0.50 and 1.60 for predicting no change"}}, "known_limit": "Against 12 measured cases on GaN and SiC, ten of this method's conduction edges were within about 0.8 eV, as often high as low. MgO's was about 3 eV too low, and that of an oxide of Al and Ti 1.5 eV too high. So a change in the barrier for electrons between insulators was no better than predicting none. Where our DFT code holds a lanthanide's 4f shell in the core, it uses pslibrary's PAW files with an added f projector. That projector was set by agreement with VASP, so a repeat in VASP isn't wholly independent.", "caveats": ["The learned potential treated Pr as La. DFT has Pr with its 4f shell in the core, so the edges leave out any 4f levels.", "By our own rule, a cell is partly crystallised if its cations' strongest Bragg peak is over half a perfect crystal's. Glassy ones have 0.15 to 0.4 of it, and some lie between.", "The hybrid's gaps of these glasses can miss those of real films by about 2 eV either way. Silica's is 9.9 eV against a measured 8.9 (Afanas'ev and Stesmans, 2000), and MgO's barriers on GaN are 2.3 eV for holes and 0.1 for electrons, against a measured 1.2 and 2.8 (Supardan and colleagues, 2019)."], "quench_ps": 13.8, "partly_crystallised": false, "strongest_bragg_peak_of_the_cations": 0.194, "barriers_ev": {"electrons": 1.971, "holes": 0.626}, "r2scan_gap_at_one_k_point_ev": 1.521, "largest_force_left_ev_angstrom": 0.072, "structure_from_learned_potential": {"lattice_angstrom": [[9.567, 5.524, 0.0], [-9.567, 5.524, 0.0], [0.0, 0.0, 47.278]], "sites_fractional": [["Ga", 0.9989, 0.4982, 0.5915], ["Ga", 0.1689, 0.8333, 0.5932], ["Ga", 0.999, 0.9929, 0.5942], ["Ga", 0.1656, 0.3304, 0.5902], ["Ga", 0.329, 0.6635, 0.5936], ["Ga", 0.3258, 0.1609, 0.5937], ["Ga", 0.4987, 0.4973, 0.5847], ["Ga", 0.6593, 0.8257, 0.5947], ["Ga", 0.5019, 0.0, 0.5942], ["Ga", 0.6695, 0.3327, 0.5933], ["Ga", 0.8349, 0.6647, 0.591], ["Ga", 0.8352, 0.1637, 0.595], ["N", 0.1657, 0.6658, 0.579], ["N", 0.3352, 0.999, 0.58], ["N", 0.1637, 0.1612, 0.5789], ["N", 0.333, 0.4996, 0.5787], ["N", 0.4963, 0.8317, 0.5804], ["N", 0.4971, 0.3284, 0.5798], ["N", 0.6671, 0.6643, 0.5788], ["N", 0.8294, 0.9931, 0.5815], ["N", 0.6698, 0.1646, 0.5805], ["N", 0.831, 0.4964, 0.5786], ["N", 0.0014, 0.8321, 0.5791], ["N", 0.9968, 0.3304, 0.5791], ["Ga", 0.1666, 0.6671, 0.5382], ["Ga", 0.3337, 0.9993, 0.5387], ["Ga", 0.1663, 0.165, 0.5381], ["Ga", 0.3316, 0.5006, 0.5371], ["Ga", 0.4995, 0.8336, 0.539], ["Ga", 0.4996, 0.3303, 0.5377], ["Ga", 0.6688, 0.6688, 0.5372], ["Ga", 0.8332, 0.9995, 0.5394], ["Ga", 0.6675, 0.1658, 0.5389], ["Ga", 0.833, 0.4992, 0.5378], ["Ga", 0.0012, 0.8343, 0.5382], ["Ga", 0.9983, 0.3325, 0.5381], ["N", 0.0, 0.5, 0.525], ["N", 0.1667, 0.8333, 0.525], ["N", 0.0, 0.0, 0.525], ["N", 0.1667, 0.3333, 0.525], ["N", 0.3333, 0.6667, 0.525], ["N", 0.3333, 0.1667, 0.525], ["N", 0.5, 0.5, 0.525], ["N", 0.6667, 0.8333, 0.525], ["N", 0.5, 0.0, 0.525], ["N", 0.6667, 0.3333, 0.525], ["N", 0.8333, 0.6667, 0.525], ["N", 0.8333, 0.1667, 0.525], ["Ga", 0.0, 0.5, 0.4836], ["Ga", 0.1667, 0.8333, 0.4836], ["Ga", 0.0, 0.0, 0.4836], ["Ga", 0.1667, 0.3333, 0.4836], ["Ga", 0.3333, 0.6667, 0.4836], ["Ga", 0.3333, 0.1667, 0.4836], ["Ga", 0.5, 0.5, 0.4836], ["Ga", 0.6667, 0.8333, 0.4836], ["Ga", 0.5, 0.0, 0.4836], ["Ga", 0.6667, 0.3333, 0.4836], ["Ga", 0.8333, 0.6667, 0.4836], ["Ga", 0.8333, 0.1667, 0.4836], ["N", 0.1667, 0.6667, 0.4701], ["N", 0.3333, 1.0, 0.4701], ["N", 0.1667, 0.1667, 0.4701], ["N", 0.3333, 0.5, 0.4701], ["N", 0.5, 0.8333, 0.4701], ["N", 0.5, 0.3333, 0.4701], ["N", 0.6667, 0.6667, 0.4701], ["N", 0.8333, 1.0, 0.4701], ["N", 0.6667, 0.1667, 0.4701], ["N", 0.8333, 0.5, 0.4701], ["N", 0.0, 0.8333, 0.4701], ["N", 1.0, 0.3333, 0.4701], ["Ga", 0.1667, 0.6667, 0.4287], ["Ga", 0.3333, 1.0, 0.4287], ["Ga", 0.1667, 0.1667, 0.4287], ["Ga", 0.3333, 0.5, 0.4287], ["Ga", 0.5, 0.8333, 0.4287], ["Ga", 0.5, 0.3333, 0.4287], ["Ga", 0.6667, 0.6667, 0.4287], ["Ga", 0.8333, 1.0, 0.4287], ["Ga", 0.6667, 0.1667, 0.4287], ["Ga", 0.8333, 0.5, 0.4287], ["Ga", 0.0, 0.8333, 0.4287], ["Ga", 1.0, 0.3333, 0.4287], ["N", 0.0, 0.5, 0.4151], ["N", 0.1667, 0.8333, 0.4151], ["N", 0.0, 0.0, 0.4151], ["N", 0.1667, 0.3333, 0.4151], ["N", 0.3333, 0.6667, 0.4151], ["N", 0.3333, 0.1667, 0.4151], ["N", 0.5, 0.5, 0.4151], ["N", 0.6667, 0.8333, 0.4151], ["N", 0.5, 0.0, 0.4151], ["N", 0.6667, 0.3333, 0.4151], ["N", 0.8333, 0.6667, 0.4151], ["N", 0.8333, 0.1667, 0.4151], ["Ga", 0.0, 0.5, 0.3737], ["Ga", 0.1667, 0.8333, 0.3737], ["Ga", 0.0, 0.0, 0.3737], ["Ga", 0.1667, 0.3333, 0.3737], ["Ga", 0.3333, 0.6667, 0.3737], ["Ga", 0.3333, 0.1667, 0.3737], ["Ga", 0.5, 0.5, 0.3737], ["Ga", 0.6667, 0.8333, 0.3737], ["Ga", 0.5, 0.0, 0.3737], ["Ga", 0.6667, 0.3333, 0.3737], ["Ga", 0.8333, 0.6667, 0.3737], ["Ga", 0.8333, 0.1667, 0.3737], ["N", 0.1667, 0.6667, 0.3602], ["N", 0.3333, 1.0, 0.3602], ["N", 0.1667, 0.1667, 0.3602], ["N", 0.3333, 0.5, 0.3602], ["N", 0.5, 0.8333, 0.3602], ["N", 0.5, 0.3333, 0.3602], ["N", 0.6667, 0.6667, 0.3602], ["N", 0.8333, 1.0, 0.3602], ["N", 0.6667, 0.1667, 0.3602], ["N", 0.8333, 0.5, 0.3602], ["N", 0.0, 0.8333, 0.3602], ["N", 1.0, 0.3333, 0.3602], ["H", 0.3333, 1.0, 0.3386], ["H", 0.1667, 0.1667, 0.3386], ["H", 0.3333, 0.5, 0.3386], ["H", 0.5, 0.8333, 0.3386], ["H", 0.6667, 0.6667, 0.3386], ["H", 0.6667, 0.1667, 0.3386], ["H", 0.8333, 0.5, 0.3386], ["H", 0.0, 0.8333, 0.3386], ["H", 1.0, 0.3333, 0.3386], ["Ga", 0.0028, 0.5, 0.0074], ["Ga", 0.1667, 0.8326, 0.9988], ["Ga", 0.0032, 0.9972, 0.0013], ["Ga", 0.1713, 0.3357, 0.9986], ["Ga", 0.34, 0.6676, 0.9997], ["Ga", 0.3389, 0.1656, 0.9961], ["Ga", 0.5026, 0.4966, 0.9993], ["Ga", 0.6692, 0.8333, 0.0079], ["Ga", 0.5058, 0.0019, 0.999], ["Ga", 0.6728, 0.3322, 0.9987], ["Ga", 0.8366, 0.6663, 0.0007], ["Ga", 0.8398, 0.167, 0.9996], ["N", 0.1715, 0.6679, 0.0132], ["N", 0.3354, 0.9978, 0.0121], ["N", 0.1713, 0.1676, 0.0121], ["N", 0.3378, 0.5002, 0.0133], ["N", 0.5029, 0.8348, 0.0145], ["N", 0.5044, 0.3309, 0.0125], ["N", 0.6689, 0.6649, 0.0138], ["N", 0.8374, 0.9998, 0.0146], ["N", 0.6727, 0.1669, 0.0134], ["N", 0.8357, 0.5005, 0.0144], ["N", 0.0024, 0.8309, 0.0146], ["N", 0.0049, 0.3339, 0.0142], ["Ga", 0.169, 0.6691, 0.0554], ["Ga", 0.3337, 0.0006, 0.0539], ["Ga", 0.1688, 0.1675, 0.054], ["Ga", 0.3339, 0.4997, 0.0545], ["Ga", 0.4988, 0.8341, 0.0559], ["Ga", 0.4999, 0.3319, 0.054], ["Ga", 0.6664, 0.6644, 0.0558], ["Ga", 0.8355, 0.0017, 0.0561], ["Ga", 0.6672, 0.1668, 0.0545], ["Ga", 0.8317, 0.4994, 0.0559], ["Ga", 0.0008, 0.8331, 0.0553], ["Ga", 0.0009, 0.3318, 0.0558], ["N", 0.0, 0.5, 0.0685], ["N", 0.1667, 0.8333, 0.0685], ["N", 0.0, 0.0, 0.0685], ["N", 0.1667, 0.3333, 0.0685], ["N", 0.3333, 0.6667, 0.0685], ["N", 0.3333, 0.1667, 0.0685], ["N", 0.5, 0.5, 0.0685], ["N", 0.6667, 0.8333, 0.0685], ["N", 0.5, 0.0, 0.0685], ["N", 0.6667, 0.3333, 0.0685], ["N", 0.8333, 0.6667, 0.0685], ["N", 0.8333, 0.1667, 0.0685], ["Ga", 0.0, 0.5, 0.1099], ["Ga", 0.1667, 0.8333, 0.1099], ["Ga", 0.0, 0.0, 0.1099], ["Ga", 0.1667, 0.3333, 0.1099], ["Ga", 0.3333, 0.6667, 0.1099], ["Ga", 0.3333, 0.1667, 0.1099], ["Ga", 0.5, 0.5, 0.1099], ["Ga", 0.6667, 0.8333, 0.1099], ["Ga", 0.5, 0.0, 0.1099], ["Ga", 0.6667, 0.3333, 0.1099], ["Ga", 0.8333, 0.6667, 0.1099], ["Ga", 0.8333, 0.1667, 0.1099], ["N", 0.1667, 0.6667, 0.1234], ["N", 0.3333, 1.0, 0.1234], ["N", 0.1667, 0.1667, 0.1234], ["N", 0.3333, 0.5, 0.1234], ["N", 0.5, 0.8333, 0.1234], ["N", 0.5, 0.3333, 0.1234], ["N", 0.6667, 0.6667, 0.1234], ["N", 0.8333, 1.0, 0.1234], ["N", 0.6667, 0.1667, 0.1234], ["N", 0.8333, 0.5, 0.1234], ["N", 0.0, 0.8333, 0.1234], ["N", 1.0, 0.3333, 0.1234], ["Ga", 0.1667, 0.6667, 0.1648], ["Ga", 0.3333, 1.0, 0.1648], ["Ga", 0.1667, 0.1667, 0.1648], ["Ga", 0.3333, 0.5, 0.1648], ["Ga", 0.5, 0.8333, 0.1648], ["Ga", 0.5, 0.3333, 0.1648], ["Ga", 0.6667, 0.6667, 0.1648], ["Ga", 0.8333, 1.0, 0.1648], ["Ga", 0.6667, 0.1667, 0.1648], ["Ga", 0.8333, 0.5, 0.1648], ["Ga", 0.0, 0.8333, 0.1648], ["Ga", 1.0, 0.3333, 0.1648], ["N", 0.0, 0.5, 0.1783], ["N", 0.1667, 0.8333, 0.1783], ["N", 0.0, 0.0, 0.1783], ["N", 0.1667, 0.3333, 0.1783], ["N", 0.3333, 0.6667, 0.1783], ["N", 0.3333, 0.1667, 0.1783], ["N", 0.5, 0.5, 0.1783], ["N", 0.6667, 0.8333, 0.1783], ["N", 0.5, 0.0, 0.1783], ["N", 0.6667, 0.3333, 0.1783], ["N", 0.8333, 0.6667, 0.1783], ["N", 0.8333, 0.1667, 0.1783], ["Ga", 0.0, 0.5, 0.2197], ["Ga", 0.1667, 0.8333, 0.2197], ["Ga", 0.0, 0.0, 0.2197], ["Ga", 0.1667, 0.3333, 0.2197], ["Ga", 0.3333, 0.6667, 0.2197], ["Ga", 0.3333, 0.1667, 0.2197], ["Ga", 0.5, 0.5, 0.2197], ["Ga", 0.6667, 0.8333, 0.2197], ["Ga", 0.5, 0.0, 0.2197], ["Ga", 0.6667, 0.3333, 0.2197], ["Ga", 0.8333, 0.6667, 0.2197], ["Ga", 0.8333, 0.1667, 0.2197], ["N", 0.1667, 0.6667, 0.2333], ["N", 0.3333, 1.0, 0.2333], ["N", 0.1667, 0.1667, 0.2333], ["N", 0.3333, 0.5, 0.2333], ["N", 0.5, 0.8333, 0.2333], ["N", 0.5, 0.3333, 0.2333], ["N", 0.6667, 0.6667, 0.2333], ["N", 0.8333, 1.0, 0.2333], ["N", 0.6667, 0.1667, 0.2333], ["N", 0.8333, 0.5, 0.2333], ["N", 0.0, 0.8333, 0.2333], ["N", 1.0, 0.3333, 0.2333], ["H", 0.3333, 1.0, 0.2548], ["H", 0.1667, 0.1667, 0.2548], ["H", 0.3333, 0.5, 0.2548], ["H", 0.5, 0.8333, 0.2548], ["H", 0.6667, 0.6667, 0.2548], ["H", 0.6667, 0.1667, 0.2548], ["H", 0.8333, 0.5, 0.2548], ["H", 0.0, 0.8333, 0.2548], ["H", 1.0, 0.3333, 0.2548], ["O", 0.278, 0.8596, 0.8542], ["Pr", 0.3372, 0.8488, 0.9312], ["Al", 0.0237, 0.1623, 0.6434], ["O", 0.2549, 0.6376, 0.9053], ["Pr", 0.0582, 0.0098, 0.7688], ["O", 0.2871, 0.6162, 0.6951], ["O", 0.7119, 0.3504, 0.9609], ["O", 0.5114, 0.1898, 0.6798], ["O", 0.0391, 0.7674, 0.7739], ["O", 0.1365, 0.8146, 0.9598], ["O", 0.1045, 0.1458, 0.8744], ["O", 0.0054, 0.6742, 0.6789], ["O", 0.0685, 0.3943, 0.8326], ["O", 0.1408, 0.201, 0.8025], ["O", 0.0176, 0.0092, 0.6332], ["O", 0.4553, 0.4359, 0.6792], ["Pr", 0.3478, 0.52, 0.932], ["O", 0.414, 0.3538, 0.8044], ["Pr", 0.7035, 0.1611, 0.9326], ["O", 0.8725, 0.9494, 0.7957], ["Pr", 0.8489, 0.3786, 0.8257], ["O", 0.637, 0.7732, 0.6881], ["O", 0.0875, 0.2262, 0.7382], ["Pr", 0.5194, 0.0691, 0.8632], ["Al", 0.5288, 0.343, 0.6958], ["Pr", 0.9477, 0.1263, 0.8371], ["O", 0.5329, 0.7403, 0.8578], ["Al", 0.4864, 0.7703, 0.8249], ["Al", 0.8844, 0.5264, 0.6983], ["O", 0.5095, 0.9378, 0.8182], ["O", 0.8202, 0.4426, 0.7788], ["Al", 0.2761, 0.2787, 0.875], ["O", 0.6136, 0.53, 0.8478], ["O", 0.4474, 0.5482, 0.7573], ["Pr", 0.6728, 0.4948, 0.9314], ["O", 0.1565, 0.5003, 0.755], ["Al", 0.6109, 0.6858, 0.7669], ["O", 0.5243, 0.0008, 0.9608], ["Pr", 0.8276, 0.7388, 0.8227], ["O", 0.993, 0.5146, 0.6302], ["Al", 0.685, 0.9036, 0.7129], ["O", 0.8551, 0.0961, 0.9069], ["O", 0.5538, 0.9598, 0.9011], ["Pr", 0.2528, 0.4465, 0.7979], ["Pr", 0.3173, 0.4291, 0.7215], ["O", 0.8567, 0.8863, 0.8567], ["Pr", 0.7378, 0.1828, 0.6752], ["O", 0.3013, 0.6367, 0.6316], ["Pr", 0.457, 0.8002, 0.6628], ["O", 0.8656, 0.1658, 0.6348], ["O", 0.6075, 0.1467, 0.7444], ["Pr", 0.2538, 0.8596, 0.8048], ["O", 0.3456, 0.1588, 0.958], ["O", 0.1505, 0.8206, 0.6323], ["O", 0.322, 0.0923, 0.7853], ["O", 0.3077, 0.6634, 0.8173], ["Al", 0.8833, 0.6115, 0.7645], ["O", 0.6084, 0.7658, 0.6308], ["O", 0.358, 0.6884, 0.9619], ["O", 0.9506, 0.8303, 0.9121], ["Pr", 0.1793, 0.6105, 0.8607], ["Al", 0.2675, 0.1586, 0.8149], ["O", 0.8599, 0.2121, 0.7891], ["Al", 0.0117, 0.1186, 0.7088], ["O", 0.3346, 0.4505, 0.8633], ["O", 0.7097, 0.4682, 0.6924], ["O", 0.511, 0.021, 0.6343], ["O", 0.6486, 0.3154, 0.6315], ["Al", 0.9864, 0.8193, 0.9478], ["O", 0.5699, 0.9655, 0.7017], ["Pr", 0.1319, 0.4662, 0.6611], ["O", 0.671, 0.8411, 0.7466], ["Al", 0.9971, 0.6671, 0.6422], ["O", 0.591, 0.745, 0.8004], ["O", 0.1727, 0.3505, 0.9601], ["O", 0.3006, 0.0208, 0.9038], ["O", 0.3113, 0.9263, 0.7046], ["Pr", 0.0459, 0.1501, 0.9327], ["Al", 0.3882, 0.1809, 0.9224], ["Pr", 0.6683, 0.9981, 0.7819], ["O", 0.9172, 0.3855, 0.6928], ["O", 0.1549, 0.3184, 0.6281], ["Al", 0.4937, 0.1714, 0.6431], ["O", 0.8422, 0.6681, 0.9618], ["Al", 0.467, 0.9982, 0.7271], ["O", 0.8341, 0.0703, 0.7077], ["Pr", 0.66, 0.6227, 0.6609], ["O", 0.603, 0.2804, 0.8233], ["O", 0.3943, 0.8761, 0.7556], ["Pr", 0.1993, 0.7087, 0.7316], ["Pr", 0.1805, 0.9764, 0.6734], ["O", 0.9889, 0.9664, 0.963], ["O", 0.9745, 0.6363, 0.8402], ["O", 0.563, 0.2576, 0.9085], ["Pr", 0.9272, 0.3324, 0.7489], ["O", 0.7575, 0.158, 0.849], ["O", 0.8711, 0.1634, 0.9623], ["Pr", 0.5455, 0.2961, 0.7706], ["O", 0.1322, 0.9755, 0.8236], ["O", 0.446, 0.3054, 0.7284], ["Al", 0.5128, 0.3624, 0.8343], ["O", 0.5714, 0.6112, 0.9033], ["Pr", 0.7178, 0.8728, 0.8951], ["Al", 0.5104, 0.5787, 0.8685], ["O", 0.3234, 0.2923, 0.9105], ["O", 0.3594, 0.2167, 0.8504], ["O", 0.9398, 0.5724, 0.7326], ["O", 0.739, 0.6356, 0.7699], ["O", 0.5189, 0.5057, 0.9608], ["O", 0.3323, 0.1441, 0.6324], ["Pr", 0.1053, 0.9199, 0.8735], ["O", 0.0788, 0.2184, 0.678], ["O", 0.0513, 0.9851, 0.7104], ["O", 0.8474, 0.666, 0.6297]]}, "structure_after_r2scan": {"lattice_angstrom": [[9.567, 5.524, 0.0], [-9.567, 5.524, 0.0], [0.0, 0.0, 47.278]], "sites_fractional": [["Ga", 0.9968, 0.4984, 0.5922], ["Ga", 0.1662, 0.8329, 0.5934], ["Ga", 0.9971, 0.9937, 0.5952], ["Ga", 0.1641, 0.3309, 0.5909], ["Ga", 0.3275, 0.6647, 0.5945], ["Ga", 0.324, 0.1606, 0.5949], ["Ga", 0.4969, 0.4978, 0.5859], ["Ga", 0.6566, 0.8253, 0.5952], ["Ga", 0.4995, 0.0001, 0.5953], ["Ga", 0.6679, 0.332, 0.5941], ["Ga", 0.8315, 0.6646, 0.5914], ["Ga", 0.8324, 0.164, 0.5954], ["N", 0.1637, 0.6655, 0.5792], ["N", 0.3334, 0.9993, 0.5805], ["N", 0.1625, 0.1615, 0.5795], ["N", 0.3313, 0.5002, 0.5792], ["N", 0.4946, 0.8327, 0.5807], ["N", 0.4955, 0.3285, 0.5806], ["N", 0.6649, 0.6647, 0.5789], ["N", 0.8278, 0.9935, 0.5818], ["N", 0.6671, 0.1638, 0.5807], ["N", 0.8288, 0.4964, 0.579], ["N", 0.9987, 0.8327, 0.5794], ["N", 0.9951, 0.3307, 0.5794], ["Ga", 0.1664, 0.667, 0.5385], ["Ga", 0.3337, 0.9995, 0.5391], ["Ga", 0.1661, 0.1649, 0.5386], ["Ga", 0.3315, 0.5007, 0.5375], ["Ga", 0.4992, 0.8339, 0.5393], ["Ga", 0.4994, 0.3305, 0.5383], ["Ga", 0.6683, 0.6687, 0.5375], ["Ga", 0.8329, 0.9994, 0.5398], ["Ga", 0.667, 0.1655, 0.5393], ["Ga", 0.8328, 0.4992, 0.5382], ["Ga", 0.0008, 0.8345, 0.5385], ["Ga", 0.998, 0.3326, 0.5384], ["N", 0.0, 0.5, 0.525], ["N", 0.1667, 0.8333, 0.525], ["N", 0.0, 0.0, 0.525], ["N", 0.1667, 0.3333, 0.525], ["N", 0.3333, 0.6667, 0.525], ["N", 0.3333, 0.1667, 0.525], ["N", 0.5, 0.5, 0.525], ["N", 0.6667, 0.8333, 0.525], ["N", 0.5, 0.0, 0.525], ["N", 0.6667, 0.3333, 0.525], ["N", 0.8333, 0.6667, 0.525], ["N", 0.8333, 0.1667, 0.525], ["Ga", 0.0, 0.5, 0.4836], ["Ga", 0.1667, 0.8333, 0.4836], ["Ga", 0.0, 0.0, 0.4836], ["Ga", 0.1667, 0.3333, 0.4836], ["Ga", 0.3333, 0.6667, 0.4836], ["Ga", 0.3333, 0.1667, 0.4836], ["Ga", 0.5, 0.5, 0.4836], ["Ga", 0.6667, 0.8333, 0.4836], ["Ga", 0.5, 0.0, 0.4836], ["Ga", 0.6667, 0.3333, 0.4836], ["Ga", 0.8333, 0.6667, 0.4836], ["Ga", 0.8333, 0.1667, 0.4836], ["N", 0.1667, 0.6667, 0.4701], ["N", 0.3333, 1.0, 0.4701], ["N", 0.1667, 0.1667, 0.4701], ["N", 0.3333, 0.5, 0.4701], ["N", 0.5, 0.8333, 0.4701], ["N", 0.5, 0.3333, 0.4701], ["N", 0.6667, 0.6667, 0.4701], ["N", 0.8333, 1.0, 0.4701], ["N", 0.6667, 0.1667, 0.4701], ["N", 0.8333, 0.5, 0.4701], ["N", 0.0, 0.8333, 0.4701], ["N", 1.0, 0.3333, 0.4701], ["Ga", 0.1667, 0.6667, 0.4287], ["Ga", 0.3333, 1.0, 0.4287], ["Ga", 0.1667, 0.1667, 0.4287], ["Ga", 0.3333, 0.5, 0.4287], ["Ga", 0.5, 0.8333, 0.4287], ["Ga", 0.5, 0.3333, 0.4287], ["Ga", 0.6667, 0.6667, 0.4287], ["Ga", 0.8333, 1.0, 0.4287], ["Ga", 0.6667, 0.1667, 0.4287], ["Ga", 0.8333, 0.5, 0.4287], ["Ga", 0.0, 0.8333, 0.4287], ["Ga", 1.0, 0.3333, 0.4287], ["N", 0.0, 0.5, 0.4151], ["N", 0.1667, 0.8333, 0.4151], ["N", 0.0, 0.0, 0.4151], ["N", 0.1667, 0.3333, 0.4151], ["N", 0.3333, 0.6667, 0.4151], ["N", 0.3333, 0.1667, 0.4151], ["N", 0.5, 0.5, 0.4151], ["N", 0.6667, 0.8333, 0.4151], ["N", 0.5, 0.0, 0.4151], ["N", 0.6667, 0.3333, 0.4151], ["N", 0.8333, 0.6667, 0.4151], ["N", 0.8333, 0.1667, 0.4151], ["Ga", 0.0, 0.5, 0.3737], ["Ga", 0.1667, 0.8333, 0.3737], ["Ga", 0.0, 0.0, 0.3737], ["Ga", 0.1667, 0.3333, 0.3737], ["Ga", 0.3333, 0.6667, 0.3737], ["Ga", 0.3333, 0.1667, 0.3737], ["Ga", 0.5, 0.5, 0.3737], ["Ga", 0.6667, 0.8333, 0.3737], ["Ga", 0.5, 0.0, 0.3737], ["Ga", 0.6667, 0.3333, 0.3737], ["Ga", 0.8333, 0.6667, 0.3737], ["Ga", 0.8333, 0.1667, 0.3737], ["N", 0.1667, 0.6667, 0.3602], ["N", 0.3333, 1.0, 0.3602], ["N", 0.1667, 0.1667, 0.3602], ["N", 0.3333, 0.5, 0.3602], ["N", 0.5, 0.8333, 0.3602], ["N", 0.5, 0.3333, 0.3602], ["N", 0.6667, 0.6667, 0.3602], ["N", 0.8333, 1.0, 0.3602], ["N", 0.6667, 0.1667, 0.3602], ["N", 0.8333, 0.5, 0.3602], ["N", 0.0, 0.8333, 0.3602], ["N", 1.0, 0.3333, 0.3602], ["H", 0.3333, 1.0, 0.3386], ["H", 0.1667, 0.1667, 0.3386], ["H", 0.3333, 0.5, 0.3386], ["H", 0.5, 0.8333, 0.3386], ["H", 0.6667, 0.6667, 0.3386], ["H", 0.6667, 0.1667, 0.3386], ["H", 0.8333, 0.5, 0.3386], ["H", 0.0, 0.8333, 0.3386], ["H", 1.0, 0.3333, 0.3386], ["Ga", 0.0018, 0.502, 0.0065], ["Ga", 0.1662, 0.8362, 0.9982], ["Ga", 0.0036, 0.0022, 0.0015], ["Ga", 0.1704, 0.339, 0.9979], ["Ga", 0.339, 0.671, 0.9989], ["Ga", 0.3384, 0.1693, 0.9964], ["Ga", 0.5006, 0.4998, 0.9989], ["Ga", 0.6689, 0.8358, 0.0071], ["Ga", 0.5047, 0.0048, 0.9986], ["Ga", 0.6721, 0.3364, 0.9983], ["Ga", 0.8369, 0.6702, 1.0], ["Ga", 0.8377, 0.1697, 0.9994], ["N", 0.1703, 0.6708, 0.0129], ["N", 0.3346, 0.0005, 0.0122], ["N", 0.1718, 0.172, 0.0124], ["N", 0.3364, 0.5036, 0.0132], ["N", 0.5029, 0.8376, 0.0142], ["N", 0.5042, 0.3351, 0.0126], ["N", 0.6688, 0.6675, 0.0137], ["N", 0.8365, 0.0025, 0.0146], ["N", 0.6712, 0.1703, 0.0133], ["N", 0.8361, 0.5045, 0.0142], ["N", 0.0023, 0.8343, 0.0144], ["N", 0.0041, 0.3363, 0.0141], ["Ga", 0.1687, 0.6693, 0.0549], ["Ga", 0.3334, 0.0008, 0.0536], ["Ga", 0.1691, 0.1684, 0.0538], ["Ga", 0.3335, 0.5001, 0.0541], ["Ga", 0.4987, 0.8344, 0.0554], ["Ga", 0.5, 0.3326, 0.0538], ["Ga", 0.6665, 0.6648, 0.0553], ["Ga", 0.8352, 0.0019, 0.0558], ["Ga", 0.6669, 0.1672, 0.0542], ["Ga", 0.8318, 0.4999, 0.0554], ["Ga", 0.0007, 0.8333, 0.0549], ["Ga", 0.001, 0.3323, 0.0553], ["N", 0.0, 0.5, 0.0685], ["N", 0.1667, 0.8333, 0.0685], ["N", 0.0, 0.0, 0.0685], ["N", 0.1667, 0.3333, 0.0685], ["N", 0.3333, 0.6667, 0.0685], ["N", 0.3333, 0.1667, 0.0685], ["N", 0.5, 0.5, 0.0685], ["N", 0.6667, 0.8333, 0.0685], ["N", 0.5, 0.0, 0.0685], ["N", 0.6667, 0.3333, 0.0685], ["N", 0.8333, 0.6667, 0.0685], ["N", 0.8333, 0.1667, 0.0685], ["Ga", 0.0, 0.5, 0.1099], ["Ga", 0.1667, 0.8333, 0.1099], ["Ga", 0.0, 0.0, 0.1099], ["Ga", 0.1667, 0.3333, 0.1099], ["Ga", 0.3333, 0.6667, 0.1099], ["Ga", 0.3333, 0.1667, 0.1099], ["Ga", 0.5, 0.5, 0.1099], ["Ga", 0.6667, 0.8333, 0.1099], ["Ga", 0.5, 0.0, 0.1099], ["Ga", 0.6667, 0.3333, 0.1099], ["Ga", 0.8333, 0.6667, 0.1099], ["Ga", 0.8333, 0.1667, 0.1099], ["N", 0.1667, 0.6667, 0.1234], ["N", 0.3333, 1.0, 0.1234], ["N", 0.1667, 0.1667, 0.1234], ["N", 0.3333, 0.5, 0.1234], ["N", 0.5, 0.8333, 0.1234], ["N", 0.5, 0.3333, 0.1234], ["N", 0.6667, 0.6667, 0.1234], ["N", 0.8333, 1.0, 0.1234], ["N", 0.6667, 0.1667, 0.1234], ["N", 0.8333, 0.5, 0.1234], ["N", 0.0, 0.8333, 0.1234], ["N", 1.0, 0.3333, 0.1234], ["Ga", 0.1667, 0.6667, 0.1648], ["Ga", 0.3333, 1.0, 0.1648], ["Ga", 0.1667, 0.1667, 0.1648], ["Ga", 0.3333, 0.5, 0.1648], ["Ga", 0.5, 0.8333, 0.1648], ["Ga", 0.5, 0.3333, 0.1648], ["Ga", 0.6667, 0.6667, 0.1648], ["Ga", 0.8333, 1.0, 0.1648], ["Ga", 0.6667, 0.1667, 0.1648], ["Ga", 0.8333, 0.5, 0.1648], ["Ga", 0.0, 0.8333, 0.1648], ["Ga", 1.0, 0.3333, 0.1648], ["N", 0.0, 0.5, 0.1783], ["N", 0.1667, 0.8333, 0.1783], ["N", 0.0, 0.0, 0.1783], ["N", 0.1667, 0.3333, 0.1783], ["N", 0.3333, 0.6667, 0.1783], ["N", 0.3333, 0.1667, 0.1783], ["N", 0.5, 0.5, 0.1783], ["N", 0.6667, 0.8333, 0.1783], ["N", 0.5, 0.0, 0.1783], ["N", 0.6667, 0.3333, 0.1783], ["N", 0.8333, 0.6667, 0.1783], ["N", 0.8333, 0.1667, 0.1783], ["Ga", 0.0, 0.5, 0.2197], ["Ga", 0.1667, 0.8333, 0.2197], ["Ga", 0.0, 0.0, 0.2197], ["Ga", 0.1667, 0.3333, 0.2197], ["Ga", 0.3333, 0.6667, 0.2197], ["Ga", 0.3333, 0.1667, 0.2197], ["Ga", 0.5, 0.5, 0.2197], ["Ga", 0.6667, 0.8333, 0.2197], ["Ga", 0.5, 0.0, 0.2197], ["Ga", 0.6667, 0.3333, 0.2197], ["Ga", 0.8333, 0.6667, 0.2197], ["Ga", 0.8333, 0.1667, 0.2197], ["N", 0.1667, 0.6667, 0.2333], ["N", 0.3333, 1.0, 0.2333], ["N", 0.1667, 0.1667, 0.2333], ["N", 0.3333, 0.5, 0.2333], ["N", 0.5, 0.8333, 0.2333], ["N", 0.5, 0.3333, 0.2333], ["N", 0.6667, 0.6667, 0.2333], ["N", 0.8333, 1.0, 0.2333], ["N", 0.6667, 0.1667, 0.2333], ["N", 0.8333, 0.5, 0.2333], ["N", 0.0, 0.8333, 0.2333], ["N", 1.0, 0.3333, 0.2333], ["H", 0.3333, 1.0, 0.2548], ["H", 0.1667, 0.1667, 0.2548], ["H", 0.3333, 0.5, 0.2548], ["H", 0.5, 0.8333, 0.2548], ["H", 0.6667, 0.6667, 0.2548], ["H", 0.6667, 0.1667, 0.2548], ["H", 0.8333, 0.5, 0.2548], ["H", 0.0, 0.8333, 0.2548], ["H", 1.0, 0.3333, 0.2548], ["O", 0.2727, 0.8761, 0.8538], ["Pr", 0.3346, 0.8576, 0.9292], ["Al", 0.0175, 0.1661, 0.6442], ["O", 0.2401, 0.6444, 0.9053], ["Pr", 0.0578, 0.0264, 0.77], ["O", 0.2848, 0.6203, 0.6951], ["O", 0.7119, 0.3612, 0.9609], ["O", 0.5179, 0.2028, 0.6809], ["O", 0.0271, 0.7805, 0.7762], ["O", 0.137, 0.8241, 0.9593], ["O", 0.1013, 0.1593, 0.8749], ["O", 0.0001, 0.6863, 0.6788], ["O", 0.0655, 0.4094, 0.8334], ["O", 0.1406, 0.2187, 0.8025], ["O", 0.0117, 0.0125, 0.6343], ["O", 0.4573, 0.4497, 0.6794], ["Pr", 0.339, 0.5279, 0.9305], ["O", 0.4123, 0.3707, 0.8046], ["Pr", 0.6956, 0.1686, 0.9321], ["O", 0.8666, 0.9667, 0.796], ["Pr", 0.8456, 0.3887, 0.8247], ["O", 0.6452, 0.7973, 0.6883], ["O", 0.0906, 0.2362, 0.7386], ["Pr", 0.5137, 0.0831, 0.8616], ["Al", 0.5287, 0.3553, 0.6962], ["Pr", 0.9477, 0.1415, 0.8363], ["O", 0.5246, 0.7564, 0.8581], ["Al", 0.4805, 0.7847, 0.8246], ["Al", 0.8835, 0.5387, 0.6989], ["O", 0.5045, 0.9526, 0.8181], ["O", 0.814, 0.453, 0.778], ["Al", 0.273, 0.292, 0.8756], ["O", 0.6105, 0.5501, 0.8479], ["O", 0.4387, 0.563, 0.7583], ["Pr", 0.6653, 0.5053, 0.9314], ["O", 0.1516, 0.5079, 0.7555], ["Al", 0.6037, 0.6976, 0.7675], ["O", 0.5202, 0.0056, 0.9606], ["Pr", 0.8241, 0.7522, 0.8218], ["O", 0.9872, 0.5148, 0.631], ["Al", 0.6838, 0.9216, 0.714], ["O", 0.8481, 0.1113, 0.9069], ["O", 0.5481, 0.9757, 0.9005], ["Pr", 0.2484, 0.4622, 0.7973], ["Pr", 0.3135, 0.4363, 0.7223], ["O", 0.8568, 0.9029, 0.8563], ["Pr", 0.7364, 0.193, 0.6753], ["O", 0.2978, 0.644, 0.6323], ["Pr", 0.4571, 0.8061, 0.6638], ["O", 0.8585, 0.1667, 0.6353], ["O", 0.5987, 0.1502, 0.7465], ["Pr", 0.2515, 0.8771, 0.8038], ["O", 0.3487, 0.1681, 0.9587], ["O", 0.1409, 0.8199, 0.6321], ["O", 0.3243, 0.1097, 0.7856], ["O", 0.3026, 0.6782, 0.817], ["Al", 0.878, 0.6245, 0.7646], ["O", 0.6016, 0.7631, 0.6311], ["O", 0.3536, 0.6954, 0.9614], ["O", 0.9543, 0.8554, 0.9122], ["Pr", 0.1704, 0.625, 0.8594], ["Al", 0.2687, 0.178, 0.8145], ["O", 0.8606, 0.2284, 0.7895], ["Al", 0.0075, 0.13, 0.7094], ["O", 0.3314, 0.466, 0.8661], ["O", 0.7095, 0.4831, 0.6937], ["O", 0.5055, 0.0186, 0.6357], ["O", 0.6473, 0.3088, 0.6322], ["Al", 0.9877, 0.8319, 0.9472], ["O", 0.5659, 0.9779, 0.7022], ["Pr", 0.1296, 0.4707, 0.6611], ["O", 0.6633, 0.8534, 0.7473], ["Al", 0.9891, 0.6669, 0.6422], ["O", 0.5882, 0.7585, 0.8012], ["O", 0.1688, 0.3553, 0.9597], ["O", 0.2935, 0.0308, 0.9044], ["O", 0.3067, 0.9332, 0.7039], ["Pr", 0.038, 0.1545, 0.9316], ["Al", 0.383, 0.1907, 0.9227], ["Pr", 0.6696, 0.0119, 0.7829], ["O", 0.9165, 0.3985, 0.6933], ["O", 0.1504, 0.3202, 0.6287], ["Al", 0.4894, 0.1706, 0.6446], ["O", 0.8422, 0.6795, 0.9611], ["Al", 0.4593, 0.0065, 0.7276], ["O", 0.8317, 0.0911, 0.7106], ["Pr", 0.6635, 0.6383, 0.6632], ["O", 0.6006, 0.2974, 0.8244], ["O", 0.3776, 0.8824, 0.7558], ["Pr", 0.1969, 0.7118, 0.7307], ["Pr", 0.1647, 0.9678, 0.6735], ["O", 0.9927, 0.9784, 0.9634], ["O", 0.9644, 0.6424, 0.8413], ["O", 0.5592, 0.2732, 0.9094], ["Pr", 0.9234, 0.3433, 0.7486], ["O", 0.7537, 0.1685, 0.8484], ["O", 0.8632, 0.1667, 0.9622], ["Pr", 0.5459, 0.3093, 0.7714], ["O", 0.1295, 0.9943, 0.8223], ["O", 0.4464, 0.3204, 0.7288], ["Al", 0.5115, 0.3816, 0.8345], ["O", 0.5692, 0.631, 0.9039], ["Pr", 0.7125, 0.8894, 0.8927], ["Al", 0.5069, 0.5967, 0.8689], ["O", 0.3142, 0.3001, 0.9117], ["O", 0.3576, 0.2334, 0.8507], ["O", 0.942, 0.5898, 0.733], ["O", 0.7307, 0.6446, 0.7705], ["O", 0.5118, 0.5148, 0.9607], ["O", 0.3283, 0.1433, 0.6338], ["Pr", 0.1029, 0.9377, 0.8723], ["O", 0.0689, 0.2307, 0.6786], ["O", 0.0389, 0.9913, 0.7097], ["O", 0.8376, 0.6633, 0.6302]]}, "definitions": "The barrier for holes is the channel's valence edge less the insulator's, and that for electrons is the insulator's conduction edge less the channel's. By our own rule, the glass's valence edge passes over one filled level for every 20 anions, which in oxides usually puts it 0.2 to 0.7 eV under the highest, and with nitrogen can put it further. Its conduction edge passes over up to as many empty levels that are spread over fewer than ten atoms.", "run_times": ["r²SCAN and HSE06 on the channel's crystal in our DFT code (4 atoms): 11 s on 16 vCPUs (Intel Xeon).", "melt, quench and vibrations of the glass with PET-MAD, 6 runs (100 atoms): 1,958 to 5,308 s each on 4 vCPUs (AMD EPYC).", "r²SCAN relaxation of the glass in our DFT code, 6 runs (100 atoms): 185 to 759 s each on 16 vCPUs (AMD EPYC, Intel Xeon).", "levels of the glass in our DFT code, once with HSE06 and twice with dielectric-dependent PBE0, 6 runs (100 atoms): 222 to 476 s each on 16 vCPUs (AMD EPYC, Intel Xeon).", "melt and quench of the insulator on the channel with PET-MAD, 10 runs (282 atoms): 1,151 to 1,733 s each on 16 vCPUs (AMD EPYC).", "r²SCAN relaxation of the stack in our DFT code, 10 runs (372 atoms): 466 to 1,408 s each on 16 vCPUs (AMD EPYC, Intel Xeon)."]}